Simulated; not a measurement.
{"formula": "InAlAs2", "space_group": "R3m", "property": "vacancy", "of": {"defect": "Al vacancy", "ends_as": "As on Al's site beside a vacancy of As", "charge": 0}, "method": {"name": "r²SCAN+rVV10 supercell, relaxed in a fixed cell", "program": "dft", "known_error": "In 25 pure metals the vacancy's energy was 0.3 eV from the measured one on average and up to 1.1 eV off, and five vacancies other than O's in compounds with a gap were 0.2 to 1.1 eV too low; no alloy or metallic compound was checked, and of magnetic compounds only two oxides, whose O vacancies were 0.3 and 0.9 eV too high."}, "notes": ["It is in a supercell of 64 atoms that repeats every 11.7 Å.", "In the compound the chemical potential of Al is at most its element's, and wherever it is lower, the vacancy costs less by as much.", "Only the neutral defect was calculated, though in a crystal with a gap a charged one may cost less."], "caution": "Some of these results are doubtful; see the notes after them.", "values": {"formation_energy_with_its_atom_put_in_its_element_eV": 3.75, "the_same_with_no_atom_moved_eV": 4.54, "element_as": "fcc Al (space group Fm-3m)", "change_of_net_moment_muB": null}, "structure": {"cell": {"a": 4.149, "c": 20.368}, "sites": [["In", "3a", 0, 0, 0], ["Al", "3a", 0, 0, 0.4989], ["As", "3a", 0, 0, 0.1293], ["As", "3a", 0, 0, 0.6186]], "relaxed_in": "r²SCAN+rVV10", "starting_structure": "a guess, made by putting other elements into another crystal's structure, and relaxing or resizing it with learned potentials"}, "ground_state": {"method": "r²SCAN+rVV10", "program": "dft", "energy_above_hull_meV_per_atom": 25, "magnetic_order": "none"}, "notes_on_the_results": {"notes": ["The energy with no atom moved is rough, since it adds the gain by relaxing as found on the relaxation's coarser k-points.", "Relaxing moves the nearest atoms: 4 As by up to 2.29 Å inwards. One As atom moves into the empty site and leaves its own, so the defect is an antisite beside a vacancy of As. The distances that shorten by 0.4 Å or more, to under 3.6 Å, are 3 As–As from 3.98 to 2.56 Å, 2 In–In from 4.15 to 3.12 Å and 1 In–In from 4.15 to 3.52 Å.", "It has a moment of 0.45 μB. This cell's electrons don't divide between the spins in whole numbers, as a lone defect's would, so its moment is unsure. The crystal's gap in r²SCAN+rVV10 is 1.10 eV, and the vacancy leaves 1.0 electrons in it, about 0.8 eV above the valence band, and 1.0 empty states in it, about 0.9 eV above the valence band.", "The final run's finer k-points raised the vacancy's energy by 0.14 eV, which is included. A learned potential (PET-OMat) gave DFT its first guess, and found no other low minimum by pushing the atoms around this vacancy. Four further starting structures for DFT had a new bond between two of the vacancy's anions, or one anion moved into the empty site. One of the second kind gave the lowest form. Such a search can miss a still lower form. Also relaxed: the same site from its first guess, 0.48 eV higher (its largest move is As's 0.51 Å); the same site from a starting structure with an anion in the empty site, 1.02 eV higher (its largest move is As's 2.48 Å, its shortest new contact is As–As at 2.47 Å and its highest filled level lies about 0.4 eV above the valence band). Part of that comparison is only on the relaxation's coarser k-points.", "The remaining notes are on the crystal's structure and ground state.", "The crystal lies 25 meV per atom above another structure of this formula, one from Alexandria in space group I-42d.", "At its size, the gap in r²SCAN+rVV10 is typically 20 to 40% too narrow, by our tests, and can be under half the real one."]}, "run_times": {"this_property": ["The learned potential PET-OMat, relaxations of a supercell with a vacancy (63 atoms, 1 defect position): 28 s on 16 vCPUs (Intel Xeon).", "r²SCAN+rVV10 relaxation in a fixed cell, 10 runs (63 atoms, 4 k-points): from 28 s (5 steps) to 2.3 min (spin-polarised, 2 steps) on 16 vCPUs, summing to 9.4 min.", "r²SCAN+rVV10 relaxation in a fixed cell, 3 runs (4 k-points): from 3.4 min (64 atoms, 7 steps) to 8.3 min (63 atoms, 10 steps) on 4 vCPUs (Intel Xeon), summing to 19 min.", "r²SCAN+rVV10 single point, 11 runs (63 atoms, spin-polarised): from 21 s (4 k-points) to 2.5 min (3×3×3 k-mesh) on 16 vCPUs, summing to 8.7 min.", "r²SCAN+rVV10 single point, 9 runs: from 5 s (4 atoms, 64 k-points) to 4.5 min (63 atoms, 4 k-points, spin-polarised) on 4 vCPUs, summing to 19 min.", "Together these used 7.5 vCPU-hours.", "Its runs, timed or not, include those on the perfect crystal, but not any shared ones behind its element's energy."]}}